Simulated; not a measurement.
{"formula": "Fe3NiAs8", "space_group": "P2/m", "property": "magnetic moments under pressure", "method": {"name": "r²SCAN, from cells of slightly less and more volume with the shape and atoms relaxed, at 0 K", "program": "dft", "known_error": "In our tests of r²SCAN on three strongly magnetic metals, the net moment's fall with pressure was within 12% of the measured one in two of them, but three times too small in YFe₂, and in 29 crystals whose d ln m/d ln V was 1 or more, another meta-GGA found no magnetic order in half, and typically differed by a factor of two in the rest."}, "notes": ["The remaining notes are on the crystal's structure and ground state.", "r²SCAN puts the magnetic metals Cr, Fe and Co too low in energy beside many of their compounds, so one that has been made can seem unstable, most of all where that element is among its competing phases.", "r²SCAN can give a metal moments that are too large, or that the real one lacks, and can choose the wrong order."], "caution": "Some of these results are doubtful; see the notes after them.", "values": {"log_moment_slope_with_log_volume": 3.73, "hydrostatic_bulk_modulus_GPa": 114}, "structure": {"cell": {"a": 5.187, "b": 3.019, "c": 11.913, "beta": 90.11}, "sites": [["Fe", "1a", 0, 0, 0], ["Fe", "2n", 0.4986, 0.5, 0.7479], ["Ni", "1c", 0, 0, 0.5], ["As", "2m", 0.1835, 0, 0.3148], ["As", "2m", 0.1866, 0, 0.8168], ["As", "2n", 0.3198, 0.5, 0.0691], ["As", "2n", 0.3214, 0.5, 0.5691]], "relaxed_in": "r²SCAN", "starting_structure": "a calculated one from the Materials Project"}, "ground_state": {"method": "r²SCAN", "program": "dft", "energy_above_hull_meV_per_atom": 3, "magnetic_order": "ferrimagnetic", "kind_of_order_is_decided_in_this_method": false}, "notes_on_the_results": {"notes": ["With 2% less and more volume (steps of 0.02 in ln V), and the shape and atoms relaxed, in the same magnetic order, the pressure changes by +2.37 and −2.17 GPa, which is a bulk modulus of 114 GPa. Each 1% of volume changes a by 0.13%, b by 0.60% and c by 0.27%, and the angles too.", "The integral of the spin density's size, which is 0.35 μB per atom, changes by −7.64% when squeezed and by +7.29% when stretched, so d ln m/d ln V is 3.73. The net moment changes by +0.053 and −0.032 μB per formula unit.", "Its elastic constants didn't settle whether the structure is mechanically stable, and these results are for it with its symmetry kept.", "The remaining notes are on the crystal's structure and ground state.", "The magnetic order is undecided, since the lowest states are too close to rank with confidence."]}, "run_times": {"this_property": ["r²SCAN relaxation in a fixed cell, 7 runs (12 atoms, 462 k-points, spin-polarised): from 35 s (3 steps) to 2.6 min (4 steps) on 16 vCPUs, summing to 7.7 min."]}}